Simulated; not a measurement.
{"formula": "ScSnNbO6", "space_group": "P4_2nm", "property": "piezoelectric response", "method": {"name": "r²SCAN, from the Berry phases and stresses of strained cells, the Born charges and the vibrations at Γ, at 0 K", "program": "dft", "known_error": "In our tests of r²SCAN on three crystals like wurtzite, d₃₃ was 2 to 20% from the measured one, and a soft crystal's coefficients, or those whose electrons' and atoms' parts largely cancel, can be much further off."}, "notes": ["The coefficients are the independent ones of one domain, in Voigt's notation, with x along a and y in the plane of a and b. e is for a held strain, and d for a free crystal. Both change sign in the inverted crystal.", "The values leave out spin–orbit coupling.", "The remaining notes are on the crystal's structure and ground state.", "The gap in r²SCAN is typically 20 to 30% too narrow, by our tests."], "caution": "Some of these results are doubtful; see the notes after them.", "structure": {"cell": {"a": 4.772, "c": 9.456}, "sites": [["Sc", "2a", 0, 0, 0], ["Sn", "2a", 0, 0, 0.3318], ["Nb", "2a", 0, 0, 0.668], ["O", "4c", 0.1896, 0.1896, 0.5033], ["O", "4c", 0.1944, 0.1944, 0.8227], ["O", "4c", 0.2032, 0.2032, 0.1692]], "relaxed_in": "r²SCAN", "starting_structure": "a calculated one from the Alexandria database"}, "values": {"largest_longitudinal_e_C_per_m2": 0.58, "largest_longitudinal_d_pC_per_N": 2.2, "largest_shear_d_pC_per_N": 4.3, "size_of_hydrostatic_d_pC_per_N": 2.5, "largest_longitudinal_g_mV_m_per_N": 8.9, "largest_thickness_coupling_k2_percent": 0.4, "largest_shear_thickness_coupling_k2_percent": 0.7, "largest_clamped_film_e31f_C_per_m2": 0.57, "largest_harvesting_figure_GPa": 1.4, "e_C_per_m2": {"e15": 0.41, "e31": 0.6, "e33": 0.14}, "d_pC_per_N": {"d15": 4.3, "d31": 1.7, "d33": -0.8}, "elastic_constants_GPa": {"C11": 259, "C12": 176, "C13": 145, "C33": 431, "C44": 94.7, "C66": 203}}, "ground_state": {"method": "r²SCAN", "program": "dft", "energy_above_hull_meV_per_atom": 47, "magnetic_order": "none"}, "notes_on_the_results": {"notes": ["The longitudinal e is largest in size along any direction 53° from c, at +0.58 C/m². Of that, +0.03 comes from the electrons with the atoms held, and +0.55 from the atoms' shifts.", "A plate's most nearly longitudinal thickness vibration has a coupling k² of up to 0.4%, with the plate's normal along (x, y, z) = (0.85, 0.00, 0.53). Along it, the static permittivity with the cell held is 27.3, and the stiffness against stretching is 303 GPa. A shear thickness vibration's k² is up to 0.7%, with the normal along any direction normal to c. Its motion is along (x, y, z) = (0.00, 0.00, 1.00) if the normal lies along x, with an e of 0.41 C/m² in size and a stiffness at zero field of 94.7 GPa. The static permittivity along that normal is 28.2.", "In a film that its substrate holds in the plane, the transverse coefficient e₃₁,f, which is the charge on its faces for a stretch in the plane, is up to 0.57 C/m² in size, with the film's normal along (x, y, z) = (0.19, 0.19, 0.96). With that normal, e₃₁,f is +0.57 C/m² for a stretch along (x, y, z) = (0.71, −0.71, 0.00), against +0.36 for one across that. Of the +0.57, +0.03 comes from the electrons with the atoms held, and +0.54 from the atoms' shifts, to which the vibration at 328 cm⁻¹ (70% O, 16% Sn and 13% Sc, by kinetic energy) gives +0.29. The harvesting figure e₃₁,f²/ε is up to 1.4 GPa, with the normal along (x, y, z) = (0.17, 0.17, 0.97), where e₃₁,f is 0.56 C/m² in size and the film's relative permittivity is 25.1.", "In size, the largest longitudinal d is 2.2 pC/N, along any direction 57° from c. The largest voltage coefficient g of a plate with electrodes on its faces, which is d over the free crystal's permittivity, both along its normal, is 8.9 mV m/N, along any direction 56° from c. The largest shear coefficient of any cut is 4.3 pC/N in size, with the field along any direction normal to c, and the shear in a plane that contains the field. The hydrostatic coefficient, which is the polarisation that an equal pressure on all sides gives, is 2.5 pC/N in size. For a field along the polar axis, in whichever sense gives the larger result, the least of the three principal strain coefficients is −0.8 pC/N. That is no further from zero than its error of 0.8 pC/N, so its sign isn't settled."]}, "run_times": {"this_property": ["r²SCAN DFPT Γ-point phonons, permittivity and Born charges with their ground state (18 atoms, 64 k-points, further k-points of its own for the field's response): 50 s on 16 vCPUs (AMD EPYC).", "r²SCAN single point with Berry-phase polarisation, 5 runs (18 atoms, 108 k-points): 14 to 67 s each on 4 vCPUs, summing to 2.7 min.", "Together these used 24 vCPU-minutes."]}}